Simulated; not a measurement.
{"formula": "AgIn3P2Se2", "space_group": "P-4m2", "property": "point defect", "of": {"defect": "Ag on In's site", "site": ["In", "1d", 0, 0, 0.5]}, "method": {"name": "HSE06 supercell at one k-point, with the atoms held where r²SCAN+rVV10 left them after a search in PBEsol, and corrected for its size", "program": "VASP 6.6.1, with our DFT code for the band gap and the permittivities, and pydefect 0.10.1 for the correction"}, "notes": ["Charges from 0 to −4 were calculated, in a supercell of 64 atoms whose images lie 11.8 Å apart. There, at one mean-value k-point, away from Γ, VASP relaxed 15 defect structures with PBEsol, and then, with r²SCAN+rVV10, the best at each charge that the defect held. A relaxation stops, often at its first step in the second functional, once it is predicted to gain under 4 meV more in the first or 8 meV in the second, and that gain is counted. One that runs out of steps may have up to 50 meV left. The size correction (after Kumagai and Oba) uses a static permittivity of 10.3 to 11.2 by axis, from our DFT code's perturbation theory with r²SCAN. That functional gives this crystal a direct gap of only 0.47 eV, so the permittivity is a rough one, from a coarse k-mesh that avoids the points of high symmetry. Of two sites it is on the one that is lowest at a charge of −2, by 0.34 eV in PBEsol. Its other charges were started only there, and on another site its levels may differ.", "Where Ag has a partly filled d or f shell, its levels are less sure, since its structures and spins come from semilocal functionals, and a hybrid too can misplace such a shell.", "Only the nearest neighbours are listed, so longer bonds may be left out.", "The remaining notes are on the crystal's structure and ground state.", "r²SCAN+rVV10 puts Cu's and Ag's filled d levels too high, so such a compound's gap is typically 0.6 to 1.1 eV too narrow, and can close."], "caution": "Some of these results are doubtful; see the notes after them.", "structure": {"cell": {"a": 4.175, "c": 12.172}, "sites": [["Ag", "1a", 0, 0, 0], ["In", "1d", 0, 0, 0.5], ["In", "2f", 0.5, 0.5, 0.2597], ["P", "2g", 0, 0.5, 0.3795], ["Se", "2g", 0, 0.5, 0.8686]], "relaxed_in": "r²SCAN+rVV10", "starting_structure": "a calculated one, made by putting other elements into a structure from the Materials Project or the Crystallography Open Database and relaxing it with the learned potential PET-OMat"}, "values": {"host_band_gap_eV": 0.94, "stable_charges": null, "transition_levels": [{"charges": "0/-1", "above_valence_band_eV": null, "below_conduction_band_eV": null}, {"charges": "-1/-2", "above_valence_band_eV": null, "below_conduction_band_eV": null}]}, "ground_state": {"method": "r²SCAN+rVV10", "program": "our DFT code", "energy_above_hull_meV_per_atom": 12, "magnetic_order": "none"}, "notes_on_the_results": {"notes": ["VASP then ran HSE06 on two of the defect's structures and on the perfect cell, with the atoms held. Those are the states that were stable in r²SCAN or might become so, with any other spin that lay lowest in PBEsol but that neither of the two could hold, and the hybrid hasn't tested any other charge. The valence-band top is the perfect cell's highest level, moved by r²SCAN's step from its k-point to the true top, and the gap of 0.9 eV is HSE06's by our DFT code.", "As the Fermi level rises through the gap, the defect's charge seems to go from 0 to −1, then −2. (0/−1) isn't settled: at a charge of 0, a further hole may well be held like the one before it, but this method can't show by how much. (−1/−2) isn't settled: at a charge of −1, no state was found that holds its hole, but with a calculated band mass of 0.57 free-electron masses that would be bound too tightly for a hydrogen-like model. It isn't known whether the defect can turn positive.", "Counting from the valence-band top, the study from r²SCAN+rVV10's energies, in the same gap, has (0/−1) not settled; (−1/−2) not settled. Not all of that study's levels are settled.", "At a charge of −2, it has 4 P at 2.47 Å, where In had 4 P at 2.55 Å.", "In HSE06 some of the charge is in a band at a charge of −1, so that state is left out.", "These further numbers aren't settled. A state at a charge of −1 isn't counted, since some of the charge is in a band. If it is counted, then by HSE06's own states, at −1 and −2, (−1/−2) lies 0.36 eV above the valence-band top. The energy of so spread a hole depends on the cell. At its one k-point, the perfect crystal's highest filled level lies 0.08 eV below the valence-band top, and the hole gains up to 0.08 eV by exchange with itself."], "on_the_method": {"known_error": "This sort of defect wasn't checked systematically, but donors' levels deeper than 0.1 eV were 0.3 eV from measured ones on average, and anion vacancies' 0.5 eV."}}, "run_times": {"this_property": ["Our DFT code, r²SCAN single point, 2 runs (8 atoms): 8 s (50 k-points) and 14 s (243 k-points) on 4 vCPUs (AMD EPYC).", "Our DFT code, r²SCAN single point with band energies, 2 runs (8 atoms, 128 k-points): 12 s (bands at 3 k-points) and 20 s (bands at 78 k-points) on 4 vCPUs (AMD EPYC).", "Our DFT code, HSE06 single point, 2 runs (8 atoms, 147 k-points): 49 to 68 s each on 16 vCPUs (AMD EPYC).", "Our DFT code, r²SCAN single point with band energies (8 atoms, 147 k-points, bands at 4 k-points): 12 s on 4 vCPUs (AMD EPYC).", "Our DFT code, r²SCAN DFPT permittivity and Born charges with their ground state (8 atoms, 36 k-points): 3.8 min on 4 vCPUs (AMD EPYC).", "Our DFT code, r²SCAN DFPT Γ-point phonons with their ground state (8 atoms, 36 k-points): 12 min on 4 vCPUs (AMD EPYC).", "pydefect, finite-size charge corrections, 15 runs: 2 to 3 s each on 4 vCPUs (AMD EPYC), summing to 36 s.", "Its runs, timed or not, include those on the perfect crystal, and the semilocal search for the defect's structures."]}}